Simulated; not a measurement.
{"material": "Hf0.5Zr0.5O2 with Se on 3.12% of the anion sites, stress-free", "series": ["Hf0.5Zr0.5O2 with n Se on anion sites, in a cell of 32 formula units, stress-free: the number n changes", "Fluorite oxides with 2 Se on anion sites, in a cell of 32 formula units, stress-free: the host changes"], "method": "Plane-wave PAW DFT in our DFT code, with static nuclei, in a neutral periodic cell of 32 formula units, Hf16Zr16O62Se2. Structures were searched with the learned potential PET-MAD, which also proposed the steps, and relaxed on r²SCAN+rVV10's forces at the k-point (¼, ¼, ¼). Values in r²SCAN, PBEsol and LDA are each relaxed again in that functional, on its own lattice, and HSE06's are single points on the r²SCAN+rVV10 structures. Energies, gaps and charges are taken on four k-points that include Γ, after a search for lower electronic states, which also tries spin in the main method, and in the others if the gap is narrow. A gap is between the last filled and the first empty level there, a defect's included. The smooth cutoff is centred at 570 eV, or 510 eV in HSE06. The cell's edges are free and its angles held. The polar phase's long axis is a, its polar and spacer layers alternate along b, and its polar axis is c. Space groups are those of the pure oxides. The starting state was tested for a plateau by relaxing its atoms further, towards 0.001 eV/Å, and then its cell if they moved, and any fall of over 0.5 meV per formula unit was kept. The reversed states and any minimum on a route weren't tested so. The cations are in one fixed quasi-random arrangement. Coordinations are Hoppe's effective ones, with their weighted bond lengths. The dopants' and vacancies' sites aren't searched again in the reversed state, so it can differ in energy. Uniform reversal is a climbing elastic band on which the rows of anions along c are held in step, as is the ions' net shift along a and b. The atoms are otherwise free. A barrier is its top over the starting state. That top wasn't tested for a second unstable direction, so a lower way may lie beside it. The polarisation is half the charge that a reversal moves along c, by Berry phases. Those phases, and the images' and the reversed state's energies, are at (¼, ¼, ¼). The steepest slope is the field along c at which the band's own path would run downhill throughout. Nothing is relaxed in a field, so it only estimates the intrinsic coercive field. Real films switch by nuclei and moving walls, at lower fields. The free path holds no atoms, and its barrier depends on the cell's size. It was searched with PET-MAD, on which its way between the saddles rests. The other methods have only the saddle that is highest in the main one.", "known_errors": ["The checks against measurements give mean differences, for r²SCAN+rVV10 unless another method is named. Our marks were set beforehand. A value's is in brackets, and changes between compositions or stresses have to be within 50% of their size, with 80% going the right way.", "The polarisation by the tetragonal route, against spontaneous ones inferred from Y-doped HfO2 films: 12% off on 3 values (mark 20%). This met our marks.", "That polarisation, against √3 times the remanent one of (111) HfO2 films with Ce, Y or Zr: 2.1 times as large on 5 values (mark 20%); the changes are 46% off; 2 of 2 go the right way. This missed our marks. A remanent value counts only the part of a film that is polar and switches.", "The steepest slope of a uniform reversal's energy against its polarisation, on the route where it's least, against the coercive fields along c of (111) HfO2 films with Ce, Y or Zr: 7.7 times as large on 5 values (mark 50%). This missed our marks. Films switch by nuclei and moving walls.", "Barriers have no measured values. Other dopants weren't checked, nor the effects of vacancies or strain.", "VASP's r²SCAN+rVV10 differs by 4% on 22 barriers (of 74 meV per formula unit on average).", "In undoped crystals, on 24 barriers (of 106 meV per formula unit on average), the differences from the RPA are 5% for r²SCAN+rVV10, 7% for r²SCAN, 5% for PBEsol, 9% for LDA and 12% for HSE06.", "The free path is searched twice, the second time harder, and the lower sound one is kept. ", "Our DFT code warns that the Berry phases' mesh is coarse, but 2×2×4 k-points changed 15 polarisations by 0.3% at most.", "Another quasi-random arrangement of the dopants changed 48 uniform barriers by 11% on average, and 37 meV per formula unit at most."], "doubts": ["Some of these results are doubtful; see the notes after them."], "starting_state": {"r²SCAN+rVV10": {"a_b_c_A": [5.289, 5.087, 5.087], "volume_per_cation_site_A3": 34.21, "by_element": {"Hf": {"coordination": 6.6, "bond_A": 2.136, "bader_charge_e": 2.71}, "Zr": {"coordination": 6.5, "bond_A": 2.156, "bader_charge_e": 2.66}, "O": {"coordination": 3.4, "bond_A": 2.142, "bader_charge_e": -1.35}, "Se": {"coordination": 3.9, "bond_A": 2.607, "bader_charge_e": -1.03}}, "mean_anion_shifts_from_fluorite_A": {"tetragonal_along_a": 0.369, "polar_along_c": 0.343, "antipolar_along_c": 0.346}}, "gap_eV": {"r²SCAN+rVV10": 2.55, "HSE06": 3.32}}, "uniform_reversal": {"by the tetragonal structure": {"motion": "The threefold oxygens go back through their fluorite sites, and the same layers end polar.", "barrier_meV_per_formula_unit": {"r²SCAN+rVV10": 97.5, "r²SCAN": 85.6, "PBEsol": 91.1, "LDA": 101.7, "HSE06": 78.8}, "polarisation_uC_per_cm2": {"r²SCAN+rVV10": 62.0, "r²SCAN": 59.7, "PBEsol": 61.9, "LDA": 64.3}, "steepest_slope_as_a_field_there_and_back_MV_per_cm": {"r²SCAN+rVV10": [16.0, 14.1], "r²SCAN": [14.4, 12.2], "PBEsol": [15.7, 13.6], "LDA": [16.2, 15.6]}, "reversed_state's_energy_meV_per_formula_unit": {"r²SCAN+rVV10": 5.7, "r²SCAN": 5.4, "PBEsol": 4.2, "LDA": 5.2}, "r²SCAN+rVV10": {"tetragonal_minimum": "a distorted one, in which only 22% of the Hf and Zr that could have eight bonds keep them", "anions'_mean_travel_against_the_cations_A": 0.679, "effective_charge_of_an_anion_over_that_travel_e": -1.95, "images": {"charge_switched_uC_per_cm2": [0.0, 7.7, 15.8, 24.8, 33.4, 41.6, 48.5, 56.5, 61.1, 65.0, 69.8, 76.4, 87.7, 98.7, 109.0, 118.9, 123.9], "energy_meV_per_formula_unit": [0.0, 9.4, 34.8, 62.7, 80.2, 84.7, 83.8, 76.7, 71.2, 78.8, 91.7, 97.5, 89.2, 66.5, 36.8, 13.9, 5.7], "largest_force_left_eV_per_A": 0.07}}, "top": {"r²SCAN+rVV10": {"a_b_c_A": [5.313, 5.145, 5.132], "volume_per_cation_site_A3": 35.07, "by_element": {"Hf": {"coordination": 6.0, "bond_A": 2.119, "bader_charge_e": 2.71}, "Zr": {"coordination": 5.9, "bond_A": 2.133, "bader_charge_e": 2.66}, "O": {"coordination": 3.1, "bond_A": 2.125, "bader_charge_e": -1.35}, "Se": {"coordination": 3.8, "bond_A": 2.572, "bader_charge_e": -1.05}}, "mean_anion_shifts_from_fluorite_A": {"tetragonal_along_a": 0.328, "polar_along_c": -0.074, "antipolar_along_c": -0.108}}, "gap_eV": {"r²SCAN+rVV10": 2.67, "HSE06": 3.44}}}, "with the layers changing roles": {"motion": "The spacer layers turn polar as the polar ones turn into spacers. Halfway is the Pbcn structure, or the tetragonal one where the antipolar shift vanishes.", "barrier_meV_per_formula_unit": {"r²SCAN+rVV10": 108.4, "r²SCAN": 74.9, "PBEsol": 104.5, "HSE06": 60.0}, "HSE06_along_the_band": {"about": "The r²SCAN+rVV10 top is image 6, where the start is 0. HSE06 was run on each inner image whose r²SCAN+rVV10 energy over the start is positive and exceeds 80% of HSE06's at that top, and its highest counts as its top. Its own path wasn't relaxed.", "energy_by_image_meV_per_formula_unit": {"3": 40.8, "4": 55.8, "5": 60.0, "6": 54.3, "7": 48.0, "8": 42.7, "9": 39.8, "10": 33.1, "11": 35.4, "12": 27.5, "13": 35.4, "14": 43.9, "15": 49.3, "16": 50.6, "17": 46.9, "18": 40.5, "the band's end": 39.8}}, "another_way": "In r²SCAN+rVV10 this band keeps an antipolar shift halfway, as the Pbcn structure does. A second band to the same state, begun by the tetragonal structure, has a barrier of 107.2 meV per formula unit.", "polarisation_uC_per_cm2": {"r²SCAN+rVV10": 58.4, "r²SCAN": 55.6, "PBEsol": 58.7, "LDA": 62.4}, "steepest_slope_as_a_field_there_and_back_MV_per_cm": {"r²SCAN+rVV10": [16.8, 8.4], "r²SCAN": [13.7, 8.8], "PBEsol": [16.4, 8.9]}, "reversed_state's_energy_meV_per_formula_unit": {"r²SCAN+rVV10": 49.7, "r²SCAN": 43.0, "PBEsol": 43.6, "LDA": 48.5}, "no_field": "In LDA the band takes another way, or is too irregular for one.", "antipolar_shift_near_halfway_A": {"r²SCAN+rVV10": 0.37, "r²SCAN": 0.39, "PBEsol": 0.38, "LDA": 0.09}, "r²SCAN+rVV10": {"anions'_mean_travel_against_the_cations_A": 0.638, "effective_charge_of_an_anion_over_that_travel_e": -1.95, "images": {"charge_switched_uC_per_cm2": [0.0, 7.6, 15.7, 24.2, 32.3, 39.8, 47.3, 51.4, 54.0, 55.4, 62.3, 65.5, 73.4, 77.1, 82.4, 88.4, 95.1, 102.4, 109.9, 116.7], "energy_meV_per_formula_unit": [0.0, 8.5, 32.7, 63.2, 88.7, 103.5, 108.5, 107.3, 104.9, 103.3, 98.1, 98.6, 92.9, 93.2, 92.1, 88.0, 80.1, 68.2, 55.2, 49.7], "largest_force_left_eV_per_A": 0.08}}, "top": {"r²SCAN+rVV10": {"a_b_c_A": [5.601, 5.068, 5.192], "volume_per_cation_site_A3": 36.84, "by_element": {"Hf": {"coordination": 5.6, "bond_A": 2.085, "bader_charge_e": 2.71}, "Zr": {"coordination": 5.5, "bond_A": 2.105, "bader_charge_e": 2.67}, "O": {"coordination": 2.9, "bond_A": 2.094, "bader_charge_e": -1.35}, "Se": {"coordination": 3.3, "bond_A": 2.563, "bader_charge_e": -1.05}}, "mean_anion_shifts_from_fluorite_A": {"tetragonal_along_a": 0.511, "polar_along_c": 0.095, "antipolar_along_c": 0.35}}, "gap_eV": {"r²SCAN+rVV10": 2.68, "HSE06": 3.43}}}, "across the cation planes": {"motion": "The threefold oxygens go on through a plane of cations, by the Pbcm structure. That moves charge the opposite way to the other two routes.", "barrier_meV_per_formula_unit": {"r²SCAN+rVV10": 92.1, "r²SCAN": 99.5, "PBEsol": 94.1, "LDA": 92.9, "HSE06": 112.5}, "polarisation_uC_per_cm2": {"r²SCAN+rVV10": 56.4, "r²SCAN": 58.1, "PBEsol": 56.9, "LDA": 56.2}, "steepest_slope_as_a_field_there_and_back_MV_per_cm": {"r²SCAN+rVV10": [11.7, 11.8], "r²SCAN": [12.2, 12.3], "PBEsol": [12.2, 13.3], "LDA": [12.6, 13.7]}, "reversed_state's_energy_meV_per_formula_unit": {"r²SCAN+rVV10": -1.3, "r²SCAN": -1.3, "PBEsol": -0.9, "LDA": -1.2}, "r²SCAN+rVV10": {"anions'_mean_travel_against_the_cations_A": 0.585, "effective_charge_of_an_anion_over_that_travel_e": -2.06, "images": {"charge_switched_uC_per_cm2": [0.0, 7.4, 17.1, 28.7, 41.7, 56.0, 70.8, 83.9, 95.6, 105.3, 112.8], "energy_meV_per_formula_unit": [0.0, 6.9, 27.4, 56.2, 81.5, 92.1, 80.9, 55.2, 26.2, 5.6, -1.3], "largest_force_left_eV_per_A": 0.07}}, "top": {"r²SCAN+rVV10": {"a_b_c_A": [5.323, 5.034, 5.04], "volume_per_cation_site_A3": 33.76, "by_element": {"Hf": {"coordination": 6.1, "bond_A": 2.119, "bader_charge_e": 2.7}, "Zr": {"coordination": 6.0, "bond_A": 2.139, "bader_charge_e": 2.65}, "O": {"coordination": 3.1, "bond_A": 2.118, "bader_charge_e": -1.35}, "Se": {"coordination": 4.2, "bond_A": 2.665, "bader_charge_e": -1.08}}, "mean_anion_shifts_from_fluorite_A": {"tetragonal_along_a": 0.371, "polar_along_c": 0.628, "antipolar_along_c": 0.628}}, "gap_eV": {"r²SCAN+rVV10": 2.53, "HSE06": 3.26}}}}, "easiest_uniform_route": {"r²SCAN+rVV10": "across the cation planes", "r²SCAN": "with the layers changing roles", "PBEsol": "by the tetragonal structure", "HSE06": "with the layers changing roles", "note": "r²SCAN+rVV10 counts the second band with the layers changing roles. The other methods have only the first bands."}, "lowest_free_path_found": {"search": "PET-MAD relaxed 14 paths, towards 3 reversed states. The one that was kept, by its r²SCAN+rVV10 top, began as the route across the cation planes, taken by single rows of oxygen. It has 6 high summits in PET-MAD, of which r²SCAN+rVV10 refined 3.", "barrier_meV_per_formula_unit": {"r²SCAN+rVV10": 26.0, "r²SCAN": 24.5, "PBEsol": 22.4, "LDA": 25.5, "HSE06": 26.7}, "PET-MAD": {"deepest_well_on_the_way_under_both_polar_states_meV_per_formula_unit": 31}, "r²SCAN+rVV10": {"barrier_eV_per_cell": 0.83, "barrier_over_the_lowest_uniform_one": 0.28, "rows_of_oxygen_at_the_top": {"under a fifth of the way": 0, "on their way": 5, "over four fifths of the way": 3}}, "top": {"r²SCAN+rVV10": {"a_b_c_A": [5.292, 5.063, 5.125], "volume_per_cation_site_A3": 34.33, "by_element": {"Hf": {"coordination": 6.4, "bond_A": 2.128, "bader_charge_e": 2.7}, "Zr": {"coordination": 6.5, "bond_A": 2.154, "bader_charge_e": 2.66}, "O": {"coordination": 3.3, "bond_A": 2.136, "bader_charge_e": -1.35}, "Se": {"coordination": 4.0, "bond_A": 2.64, "bader_charge_e": -1.06}}, "mean_anion_shifts_from_fluorite_A": {"tetragonal_along_a": 0.327, "polar_along_c": 0.76, "antipolar_along_c": 0.758}}, "gap_eV": {"r²SCAN+rVV10": 2.59, "HSE06": 3.35}}}, "changes": {"from": "Hf0.5Zr0.5O2, stress-free", "the barrier to uniform reversal by the tetragonal structure, in meV per formula unit": {"r²SCAN+rVV10": 35.3, "r²SCAN": 24.5, "PBEsol": 31.9, "LDA": 44.8, "HSE06": 19.4, "methods_agree_on_the_sign": "yes"}, "the barrier to uniform reversal with the layers changing roles, in meV per formula unit": {"HSE06": 5.7, "methods_agree_on_the_sign": "yes among these, but there is no value in LDA"}, "the barrier to uniform reversal across the cation planes, in meV per formula unit": {"r²SCAN+rVV10": -56.1, "r²SCAN": -62.3, "PBEsol": -58.3, "LDA": -55.4, "HSE06": -69.0, "methods_agree_on_the_sign": "yes"}, "the barrier on the lowest free path found, in meV per formula unit": {"r²SCAN+rVV10": -30.8, "r²SCAN": -36.9, "PBEsol": -33.9, "LDA": -30.4, "methods_agree_on_the_sign": "yes"}, "the polarisation that reverses by the tetragonal structure, in μC/cm²": {"r²SCAN+rVV10": 8.2, "r²SCAN": 7.7, "PBEsol": 7.4, "LDA": 7.6, "methods_agree_on_the_sign": "yes"}, "the polarisation that reverses across the cation planes, in μC/cm²": {"r²SCAN+rVV10": -10.9, "r²SCAN": -10.4, "LDA": -10.5, "methods_agree_on_the_sign": "yes"}}, "r²SCAN+rVV10_structure_at_the_top_across_the_cation_planes": {"cell_A": [[10.647, 0.0, 0.0], [0.0, 10.068, 0.0], [0.0, 0.0, 10.079]], "fractional_positions": {"Hf": "0.0138 0.0114 0.9881; 0.0155 0.0100 0.4746; 0.9974 0.2352 0.7306; 0.0143 0.5113 0.4699; 0.9809 0.7436 0.2314; 0.2628 0.2380 0.4726; 0.2654 0.7376 0.4751; 0.4768 0.2439 0.2309; 0.4814 0.2386 0.7318; 0.5159 0.5077 0.9983; 0.5153 0.5076 0.4636; 0.4779 0.7457 0.2309; 0.7430 0.0811 0.7303; 0.7657 0.2436 0.0045; 0.7661 0.2439 0.4576; 0.7645 0.7403 0.9911", "Zr": "0.9830 0.2427 0.2315; 0.0136 0.5104 0.9917; 0.0057 0.7244 0.7302; 0.2311 0.0073 0.2307; 0.2410 0.0040 0.7295; 0.2632 0.2391 0.9881; 0.2315 0.5100 0.2313; 0.2337 0.5055 0.7320; 0.2652 0.7396 0.9878; 0.5141 0.0111 0.9949; 0.5131 0.0110 0.4666; 0.4822 0.6938 0.7310; 0.7286 0.0016 0.2312; 0.7302 0.5095 0.2310; 0.7415 0.5086 0.7312; 0.7644 0.7414 0.4703", "O": "0.1212 0.1471 0.1069; 0.1222 0.1472 0.3559; 0.1273 0.1475 0.6045; 0.1257 0.1447 0.8564; 0.0512 0.4308 0.2303; 0.1890 0.4204 0.4737; 0.0585 0.4195 0.7316; 0.1905 0.4225 0.9852; 0.1221 0.6516 0.1079; 0.1228 0.6519 0.3551; 0.1308 0.6414 0.6003; 0.1300 0.6427 0.8605; 0.0528 0.9274 0.2321; 0.1922 0.9208 0.4793; 0.0648 0.9156 0.7267; 0.1908 0.9219 0.9840; 0.3703 0.0997 0.1095; 0.3691 0.1006 0.3529; 0.3703 0.1131 0.6001; 0.3706 0.1106 0.8616; 0.2955 0.3220 0.2293; 0.4385 0.3273 0.4565; 0.3109 0.3289 0.7329; 0.4407 0.3263 0.0027; 0.3719 0.5991 0.1089; 0.3711 0.6002 0.3535; 0.3746 0.5874 0.5991; 0.3756 0.5869 0.8624; 0.2957 0.8206 0.2304; 0.4389 0.8258 0.4546; 0.3055 0.8097 0.7305; 0.4399 0.8259 0.0079; 0.6196 0.1533 0.1107; 0.6194 0.1538 0.3510; 0.6276 0.1745 0.5964; 0.6281 0.1737 0.8653; 0.5468 0.4311 0.2297; 0.6926 0.4251 0.4517; 0.5610 0.4194 0.7317; 0.6937 0.4254 0.0086; 0.6207 0.6539 0.1096; 0.6196 0.6531 0.3522; 0.6242 0.6330 0.5995; 0.6247 0.6347 0.8632; 0.5435 0.9324 0.2319; 0.6895 0.9253 0.4470; 0.6891 0.9236 0.0153; 0.8734 0.0967 0.1093; 0.8739 0.0968 0.3528; 0.8841 0.1147 0.5978; 0.8832 0.1148 0.8636; 0.7981 0.3172 0.2302; 0.9419 0.3294 0.4537; 0.8120 0.3218 0.7300; 0.9427 0.3276 0.0072; 0.8714 0.6014 0.1089; 0.8732 0.5996 0.3534; 0.8820 0.5933 0.6034; 0.8795 0.5955 0.8593; 0.8008 0.8172 0.2315; 0.9428 0.8266 0.4584; 0.9415 0.8277 0.0023", "Se": "0.5381 0.9395 0.7302; 0.7928 0.8350 0.7312"}}, "notes_on_the_results": {"doubts": ["In LDA the band with the layers changing roles settled on another way than in r²SCAN+rVV10, so its top (117.8 meV per formula unit) isn't counted as this route's barrier.", "In PET-MAD the free path passes through a structure 31 meV per formula unit below both polar states. The barrier that is given counts from the start, and the climb out of that structure is larger."]}, "run_times": ["tighter r²SCAN+rVV10 relaxations of the phases in our DFT code, 5 runs (96 atoms): 63 to 80 s each on 8 vCPUs (AMD EPYC 9755).", "one route's r²SCAN+rVV10 relaxations and elastic bands in our DFT code, with starts and steps from PET-MAD, 5 runs (96 atoms): 1,194 to 3,218 s each on 8 vCPUs (AMD EPYC 9755).", "a search for paths with PET-MAD, and its r²SCAN+rVV10 saddles in our DFT code, 2 runs (96 atoms): 1,407 to 2,080 s each on 16 vCPUs (AMD EPYC 9755, Intel Xeon 6975P-C).", "r²SCAN+rVV10 single points in our DFT code, with a search for lower electronic states and Bader charges (96 atoms): 2,780 s on 8 vCPUs (AMD EPYC 9755).", "the phases, bands and saddle relaxed again in r²SCAN, in our DFT code, with steps from PET-MAD (96 atoms): 3,317 s on 8 vCPUs (AMD EPYC 9755).", "tighter r²SCAN relaxations of the phases in our DFT code (96 atoms): 393 s on 8 vCPUs (AMD EPYC 9755).", "r²SCAN single points in our DFT code, with a search for lower electronic states (96 atoms): 959 s on 8 vCPUs (AMD EPYC 9755).", "the phases, bands and saddle relaxed again in PBEsol, in our DFT code, with steps from PET-MAD (96 atoms): 2,649 s on 8 vCPUs (AMD EPYC 9755).", "tighter PBEsol relaxations of the phases in our DFT code (96 atoms): 269 s on 8 vCPUs (AMD EPYC 9755).", "PBEsol single points in our DFT code, with a search for lower electronic states (96 atoms): 229 s on 8 vCPUs (AMD EPYC 9755).", "the phases, bands and saddle relaxed again in LDA, in our DFT code, with steps from PET-MAD (96 atoms): 5,623 s on 8 vCPUs (AMD EPYC 9755).", "tighter LDA relaxations of the phases in our DFT code (96 atoms): 186 s on 8 vCPUs (AMD EPYC 9755).", "LDA single points in our DFT code, with a search for lower electronic states (96 atoms): 173 s on 8 vCPUs (AMD EPYC 9755).", "HSE06 single points in our DFT code, with a search for lower electronic states, 3 runs (96 atoms): 15 to 162 s each on one H100.", "r²SCAN+rVV10 single points in our DFT code, with a search for lower electronic states and Berry phases (96 atoms): 3,960 s on 8 vCPUs (AMD EPYC 9755).", "r²SCAN single points in our DFT code, with a search for lower electronic states and Berry phases (96 atoms): 3,004 s on 8 vCPUs (AMD EPYC 9755).", "PBEsol single points in our DFT code, with a search for lower electronic states and Berry phases (96 atoms): 992 s on 8 vCPUs (AMD EPYC 9755).", "LDA single points in our DFT code, with a search for lower electronic states and Berry phases (96 atoms): 958 s on 8 vCPUs (AMD EPYC 9755).", "r²SCAN+rVV10 single points in our DFT code, with a search for lower electronic states (96 atoms): 213 s on 8 vCPUs (AMD EPYC 9755)."]}